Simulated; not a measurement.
{"formula": "SrCa4O5", "space_group": "C2/m", "property": "point defect", "of": {"defect": "N on O's site", "site": ["O", "2c", 0, 0, 0.5]}, "method": {"name": "r²SCAN supercell at one k-point, searched from several starting structures in PBEsol, relaxed in VASP, given its energies by single points in our DFT code, corrected for its size, and set against HSE06's band edges", "program": "VASP 6.6.1 for the supercells' structures, with our DFT code for their energies, our DFT code for the band edges and the permittivity, our DFT code for the search for higher spins, and pydefect 0.10.1 for the correction", "known_error": "Twenty-four acceptors' levels were 0.26 eV from measured ones on average, and mostly too deep; formation energies were 0.5 eV off for Schottky and Frenkel pairs, nearly all in halides, and a like calculation of neutral oxygen vacancies was 0.8 eV off. All those tests but the oxygen vacancies' had VASP's energies for the supercells, and not our DFT code's. For those energies the cells weren't relaxed again in our DFT code, which would usually change the energies only slightly. A capture's relaxation and emission peak are more sensitive to that."}, "notes": ["The remaining notes are on the crystal's structure and ground state.", "The gap in r²SCAN is typically 20 to 30% too narrow, by our tests."], "structure": {"cell": {"a": 11.429, "b": 3.44, "c": 8.452, "beta": 119.49}, "sites": [["Sr", "2a", 0, 0, 0], ["Ca", "4i", 0.1979, 0, 0.7962], ["Ca", "4i", 0.399, 0, 0.5952], ["O", "2c", 0, 0, 0.5], ["O", "4i", 0.2039, 0, 0.3082], ["O", "4i", 0.3951, 0, 0.1074]], "relaxed_in": "r²SCAN", "starting_structure": "a calculated one from the Alexandria database"}, "values": {"host_band_gap_eV": 5.16, "stable_charges": null, "transition_levels": [{"charges": "+3/+1", "above_valence_band_eV": null, "below_conduction_band_eV": null}, {"charges": "+1/0", "above_valence_band_eV": null, "below_conduction_band_eV": null}, {"charges": "0/-1", "above_valence_band_eV": 2.4, "below_conduction_band_eV": 2.77}], "formation_energy_with_fermi_level_at_valence_band_top_eV": {"+3": null, "+2": -0.41, "+1": null, "0": 1.28, "-1": 3.68}, "formation_energy_with_fermi_level_in_mid_gap_eV": 1.1, "growth_for_these_energies": {"favours_the_defect": "most", "chemical_potentials_from_elements_at_0_K_eV": {"N": -1.03, "O": -5.44}, "in_equilibrium_with": ["the phases into which the crystal would decompose, in its place", "N₂ gas at 1000 K and 1 bar", "solid SrO from the Materials Project", "solid Sr₂N from the Materials Project"]}, "unpaired_electrons": {"+3": null, "+1": null, "0": 1, "-1": 0}, "capture_of_a_carrier": {"charge_before": 0, "captures": "electron", "zero_phonon_line_eV": 2.76, "relaxation_energy_eV": null, "mean_phonon_energy_meV": null, "huang_rhys_factor": null, "classical_barrier_to_nonradiative_capture_eV": null, "emission_peak_if_radiative_eV": null, "emission_width_at_300_K_eV": null}}, "ground_state": {"method": "r²SCAN", "program": "our DFT code", "energy_above_hull_meV_per_atom": 20, "magnetic_order": "none"}, "notes_on_the_results": {"notes": ["Charges from +3 to −1 were calculated, in a supercell of 80 atoms whose images lie 10.9 Å apart. There, at one mean-value k-point, away from Γ, VASP relaxed 21 defect structures with PBEsol, and then, with r²SCAN, the best at each charge that the defect held. A relaxation stops, often at its first step in the second functional, once it is predicted to gain under 4 meV more in the first or 8 meV in the second, and that gain is counted. One that runs out of steps may have up to 50 meV left. The size correction (after Kumagai and Oba) uses a static permittivity of 15.0 to 16.1 by axis. Of three sites it is on the one that is lowest at a charge of −1, by 0.06 and 0.13 eV in PBEsol. Its other charges were started only there, and on another site its levels may differ.", "Aligned by the mean electrostatic potential, HSE06's valence-band top lies 0.73 eV below r²SCAN's, and its conduction-band bottom 0.37 eV above r²SCAN's, whose gap is 4.06 eV with the supercell's settings. Unless it is said below, a deep level stays put while those edges move, so its depth changes by that edge's shift.", "The formation energies and levels are from single points in our DFT code with r²SCAN, at the same k-point, on the structures that VASP relaxed: the perfect cell's and the defect's at charges of +3, +2, +1, 0 and −1. The elements' energies are our DFT code's too, as the chemical potentials are. The structures, the spins, the orbitals that decide which states count and the relaxation that follows a capture are VASP's. So are r²SCAN's own gap and band edges above.", "At a charge of −1, it has 6 Ca at 2.38 Å, where O had 6 Ca at 2.42 Å. At a charge of 0, with one unpaired electron and 84% of the atoms' spin on one N, it has 6 Ca at 2.46 Å, where O had 6 Ca at 2.42 Å. At a charge of +1, with two unpaired electrons and 76% of the atoms' spin on one N, it has 6 Ca at 2.54 Å, where O had 6 Ca at 2.42 Å. At a charge of +3, with two unpaired electrons and 61% of the atoms' spin on one N, it has 1 O at 1.29 Å and 2 Ca at 2.26 Å, where O had 6 Ca at 2.42 Å (of which 4 Ca are now 2.89 to 3.87 Å away), and lies 1.5 Å off the site.", "These energies put the crystal 20 meV per atom above its competing phases of other formulas, which is within the functional's error, so it is taken as level with them, which narrows the chemical potentials' range or fixes them.", "Where a closed shell's last filled and first empty orbitals lay close in energy and were at least partly localised, our DFT code relaxed it in r²SCAN both without spin and as a triplet. For the charge of +3, where they lay 0.37 eV apart, the triplet was then relaxed in VASP too, and there it lies 0.68 eV lower than the closed shell, and so takes its place. No state with opposed spins and no net moment was sought.", "At a charge of 0 the defect can capture an electron from the conduction-band bottom, which frees 2.76 eV. The energy that the atoms then give to phonons is too sensitive to the small forces that were left on the initial structure, so it isn't given, and nor is what follows from it. Any error in HSE06's gap passes into these energies.", "N₂ and O₂ are taken as no richer than at 1000 K and 1 bar, and all else is at 0 K. With the Fermi level near enough to the valence-band top, or less than 1.48 eV below the conduction-band bottom, its energy is below zero, so it would form until it had pushed the Fermi level back.", "Each charge's spin was chosen at a k-point that splits degenerate levels, and in PBEsol unless another came close there or a triplet was run as above, so a higher one may be the true one. Only the nearest neighbours are listed, so longer bonds may be left out. HSE06 often makes so wide a gap too narrow, by a few tenths of an eV or, in the widest, by over 2 eV, so levels may lie further from one edge or both than is given, and one just inside the true gap may be missed. The edges' error also passes into the formation energies of charged states, and of those with a shallow or localised carrier.", "With two or more holes, this defect may have a lower structure than the search found, since the atoms around it can then bond or move in more ways than were tried. So the values that this is likeliest to change aren't given, and the others are for the structures that were found."]}, "run_times": {"this_property": ["Our DFT code, r²SCAN single point (10 atoms, 81 k-points): 8 s on 4 vCPUs (AMD EPYC).", "Our DFT code, HSE06 single point (10 atoms, 36 k-points): 27 s on 16 vCPUs (AMD EPYC).", "Our DFT code, r²SCAN single point with band energies (10 atoms, 144 k-points, bands at 4 k-points): 10 s on 4 vCPUs (AMD EPYC).", "Our DFT code, r²SCAN DFPT Γ-point phonons, permittivity and Born charges with their ground state (10 atoms, 81 k-points, further k-points of its own for the field's response): 19 s on 16 vCPUs (AMD EPYC).", "pydefect, finite-size charge corrections, 28 runs: 2 to 4 s each on 4 vCPUs, summing to 67 s.", "Our DFT code, r²SCAN relaxation of a supercell's atoms, to compare its spins, 2 runs (80 atoms, 1 k-point): 2.5 min (2 steps) and 4.6 min (spin-polarised, 3 steps) on 4 vCPUs (Intel Xeon).", "Our DFT code, r²SCAN single point, 6 runs (80 atoms, 1 k-point): from 65 s to 4.4 min (spin-polarised) on 4 vCPUs (Intel Xeon), summing to 13 min.", "Its runs, timed or not, include those on the perfect crystal, and any on an element, but not those behind its hull of competing phases."]}}